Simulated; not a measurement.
{"formula": "ScUO4", "space_group": "P2_1/c", "property": "magnetic ground state among collinear orders", "method": {"name": "r²SCAN+U (U = 1 eV on uranium)", "program": "dft", "known_error": "On oxides and halides of Ce and uranium we have tested it on only two measured magnets, which are too few to give its error."}, "notes": ["The moments are spins alone, and a site's is that within a sphere whose radius is about 0.4 of its atom's shortest bond.", "A label such as O1 counts that element's sites, in the structure's order.", "The values with spin–orbit coupling rest on a further run, with no atom moved and the spins started along c. All the others leave it out. A small change in an actinide's spin doesn't show that the coupling matters little.", "The moments on uranium are the spins alone, without the orbital moment, which opposes the spin and is usually as large or larger. The real moments on uranium, and their order, may be quite different, or they may vanish.", "In our tests on UO₂, CeO₂ and CeF₃, the gap in r²SCAN+U was about 1 to 3 eV too narrow (against the measured gaps in Chen and Kaltsoyannis, J. Phys. Chem. C 126, 11426, 2022; Lukens et al., Chemical Science, 2023; and Itoh et al., Journal of Luminescence, 2009).", "With spin–orbit coupling a gap in r²SCAN+U is usually too narrow, so it needn't be nearer the real one than the gap without."], "caution": "Some of these results are doubtful; see the notes after them.", "structure": {"cell": {"a": 5.889, "b": 4.974, "c": 6.049, "beta": 112.28}, "sites": [["Sc", "2a", 0, 0, 0], ["U", "2d", 0.5, 0, 0.5], ["O", "4e", 0.158, 0.1921, 0.3454], ["O", "4e", 0.3412, 0.6859, 0.6465]], "relaxed_in": "r²SCAN+U (U = 1 eV on uranium)", "starting_structure": "a guess, made by putting other elements into another crystal's structure, and relaxing or resizing it with learned potentials"}, "values": {"magnetic_order": "antiferromagnetic", "kind_of_order_is_decided_in_this_method": true, "net_moment_μB_per_formula_unit": 0.0, "site_moments_μB": {"U": [0.89, -0.89], "O1": [0.03, -0.03]}, "with_spin_orbit": {"sizes_of_spin_moments_μB": {"U": 0.82}}, "without_it_on_the_same_k_points": {"sizes_of_spin_moments_μB": {"U": 0.89}}, "list_of_orders": [{"order": "the ground state's order (spins opposed in all of the U–U pairs at 3.92 Å, none at 4.97 Å and all at 5.89 Å)", "energy_meV_per_magnetic_atom": -1.1}, {"order": "spins opposed in all of the U–U pairs at 3.92 Å, none at 4.97 Å and none at 5.89 Å", "energy_meV_per_magnetic_atom": -0.7}, {"order": "spins opposed in half of the U–U pairs at 3.92 Å, all at 4.97 Å and none at 5.89 Å", "energy_meV_per_magnetic_atom": -0.6}, {"order": "spins opposed in half of the U–U pairs at 3.92 Å, all at 4.97 Å and all at 5.89 Å", "energy_meV_per_magnetic_atom": -0.6}, {"order": "parallel spins", "energy_meV_per_magnetic_atom": 0}]}, "ground_state": {"method": "r²SCAN+U", "program": "dft", "energy_above_hull_meV_per_atom": 13}, "notes_on_the_results": {"notes": ["By their coarse meshes of k-points, the list's energies can be several meV off.", "The crystal lies 13 meV per atom above another structure of this formula, one from our own calculations in space group P2_1/c too but with its atoms arranged differently.", "Spins are opposed in all of the U–U pairs at 3.92 Å and in none at 4.97 Å. The spins form alternating (1 0 −2) layers, 3.0 Å apart.", "This is the lowest state found from 11 collinear starts. The list's distances and energies, per U, are from rougher runs with fewer k-points, on the structure relaxed from parallel spins. With the full k-points, and relaxed only where that promised a gain, this state lies 1.1 meV per U below parallel spins. Relaxing this order promised next to no gain, so its structure is the one to which the parallel start relaxed. The list leaves out further states, from −0.5 up.", "The electrons with a U may settle in several states, and this is the lowest that a search found in this cell."]}}